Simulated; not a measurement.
{"material": "amorphous SiO₂/largely crystalline HfO₂ with an oxide layer of 75% Ba and 25% Tb", "family": "dipole layers between amorphous silica and largely crystalline hafnia", "design": {"dopant": "Tb", "codopant": "Ba", "share": 75}, "added_cations_1e14_per_cm2": {"Ba": 5.44, "Tb": 1.81}, "method": "Learned potentials made this structure. NEP89 quenched the two films, and PET-MAD relaxed them, and then, with every mass set to 25 u, melted the middle of the stack at 5000 K, held it at 3200 K for 4.5 ps, cooled it to 1400 K in 9 ps and then to 100 K, and relaxed it. r²SCAN in our DFT code at 500 eV (PAW, Γ point, dipole correction) then relaxed it for up to 12 steps, towards 0.12 eV/Å. Atoms tagged 0 stayed where the potentials put them, and those tagged 2 moved as one body. The undoped stacks' and crystalline oxides' values were calculated beforehand in our DFT code, with the same PAW files. A threshold shift is the vacuum step of a blank, which is the same stack with a layer of HfO₂, less this stack's. The learned potential is poor for open 4f shells, so it melted Y in place of Tb, and only the DFT relaxation tells the two apart. There Tb is trivalent, with its 4f electrons held in the core, so their levels are left out of the gap.", "check_against_measurements": "This method missed its check: for six elements, differences between mean shifts were 0.32 V off, where 0.25 was allowed and predicting no change gives 0.44. That supports a large change's direction, and not its size. The other quantities are unchecked. No measured shift was compared for Ba. No measured shift was compared for Tb.", "limits": "There is no silicon channel, gate metal or fixed charge, and the layer was put at the interface by hand. The potentials have no explicit long-range electrostatics. PET-MAD's energies favour large dipoles more than r²SCAN's do, so it probably exaggerates differences between layers. The slab's free faces can set its gap. The melt's height is fixed by an assumed volume for each oxide, which the added thickness mostly repeats.", "note": "This is one small glass. Its step scatters from glass to glass by 0.6 to 1.2 V, depending on the layer, so only the mean of many is a prediction. A state's shares are as our DFT code divides it among the atoms, and another division would give other shares.", "caution": "Some of these results are doubtful; see the notes after them.", "zero_of_the_shifts": "The blank only adds HfO₂ to HfO₂, which should shift nothing, yet its vacuum step lies 0.26 ± 0.05 V from that of the stack with no layer, for an unknown cause. So the zero of these shifts is unsure by about that much, and those from the blank were mostly more negative than the measured ones.", "threshold_shift_of_all_cells_V": {"mean": -1.059, "standard_error": 0.084, "cells": 127, "mean_from_the_stack_with_no_layer": -0.798}, "r2SCAN": {"vacuum_step_hafnia_less_silica_eV": -1.103, "slab_gap_eV": 4.015, "highest_filled_state_shares": {"Si": 0.04, "O": 0.93, "Hf": 0.0, "Tb": 0.0, "Ba": 0.03}, "lowest_empty_state_shares": {"Si": 0.0, "O": 0.39, "Hf": 0.61, "Tb": 0.0, "Ba": 0.0}, "threshold_shift_V": -0.989, "largest_force_left_eV_per_angstrom": 0.097, "dopants": {"Ba": {"effective_coordination_number": 5.7, "oxygen_bond_angstrom": 2.708, "share_of_its_oxygens_on_Si": 0.48, "share_of_its_oxygens_on_Hf": 0.52}, "Tb": {"effective_coordination_number": 4.67, "oxygen_bond_angstrom": 2.255, "share_of_its_oxygens_on_Si": 0.7, "share_of_its_oxygens_on_Hf": 0.3}}, "Si_O_Si_bridges": 43, "oxygens_on_one_Si": 10, "O_O_bonds": 0}, "structure_from_the_learned_potentials": {"cell_angstrom": [10.5, 10.5, 30.0], "elements": "Si O Si Si Si O O O O Si O O Si O O O O O Si O O Si O O Si Si O Si O Si O O O O Si O O Si O Si O O O Si Si O Si Si Si O Si O O O Si O O O O O O O O Si O O O O O Si O O O Hf Hf Hf Hf Hf Hf O Hf O Hf O O O O O Hf Hf O O O O Hf O O O Hf O O O O O Hf O O O O Hf Hf Hf Hf O O O O O O O O Hf O Hf O O O Hf O O O O Hf O O O O Hf O Hf O O Hf O O Tb O O O Ba Ba O Ba Ba Tb O O O Ba O Ba", "tags": "11110110001110111110001100100110001001000111100100111100011001000011011112122121111121212221122221111212121121221211221111211221112211222222122211111111111111111", "positions_angstrom": [[6.982, 7.661, 12.36], [5.476, 7.783, 12.892], [6.181, 4.932, 11.755], [2.36, 7.436, 9.682], [8.864, 7.868, 6.582], [10.114, 2.305, 12.114], [1.638, 6.307, 10.606], [5.533, 2.681, 6.919], [7.373, 4.471, 6.279], [2.384, 2.802, 9.135], [2.129, 0.624, 11.93], [9.201, 3.947, 10.371], [4.879, 3.437, 14.018], [10.433, 10.126, 8.81], [3.09, 8.987, 13.049], [8.92, 1.092, 10.116], [7.409, 8.226, 10.816], [3.396, 1.822, 9.873], [8.217, 7.355, 9.686], [9.747, 3.645, 5.63], [7.304, 3.575, 8.724], [9.928, 2.061, 6.011], [5.29, 4.792, 13.13], [9.84, 10.269, 12.476], [4.35, 5.27, 9.039], [6.373, 3.944, 7.43], [4.41, 10.142, 10.873], [0.784, 9.171, 7.798], [3.167, 4.187, 8.92], [0.232, 6.444, 11.474], [9.681, 7.009, 10.356], [6.188, 0.344, 5.901], [8.029, 0.079, 7.746], [1.421, 7.861, 8.484], [0.006, 3.541, 11.153], [2.064, 2.247, 7.672], [4.922, 0.519, 8.253], [6.44, 2.056, 11.901], [10.311, 8.581, 6.661], [8.949, 4.845, 6.412], [3.718, 6.763, 9.119], [2.441, 8.689, 10.646], [7.859, 8.15, 13.64], [8.428, 4.587, 9.184], [4.668, 0.845, 9.829], [1.906, 10.106, 7.115], [2.13, 1.106, 6.538], [9.162, 0.992, 11.737], [5.07, 1.144, 6.753], [5.334, 5.141, 7.771], [2.858, 9.013, 14.681], [5.295, 2.15, 13.066], [5.944, 1.606, 10.442], [7.554, 5.884, 9.558], [7.746, 10.481, 6.14], [3.649, 1.097, 5.955], [9.071, 6.394, 5.907], [5.094, 5.124, 10.535], [6.99, 3.56, 11.672], [9.815, 1.931, 7.64], [0.899, 1.515, 5.54], [4.017, 9.966, 15.296], [9.45, 4.824, 7.969], [9.256, 0.728, 8.578], [8.181, 7.773, 8.067], [7.981, 8.925, 5.7], [0.28, 4.878, 12.038], [7.678, 1.164, 12.396], [8.751, 1.072, 5.423], [2.982, 9.852, 11.656], [7.274, 6.05, 12.14], [1.139, 3.107, 10.105], [9.048, 3.965, 20.477], [7.058, 9.16, 24.148], [5.307, 7.556, 18.801], [8.808, 6.576, 23.049], [5.306, 1.325, 23.046], [3.382, 5.223, 20.345], [5.306, 6.574, 23.05], [6.649, 3.294, 19.766], [7.157, 5.033, 20.442], [9.98, 3.289, 15.232], [10.237, 2.238, 16.793], [8.934, 7.951, 16.879], [1.805, 10.455, 24.517], [1.583, 3.96, 20.365], [0.061, 5.168, 22.57], [4.142, 9.107, 18.47], [0.057, 9.163, 24.149], [1.806, 6.575, 23.053], [0.053, 10.417, 22.564], [1.847, 1.209, 20.932], [1.797, 6.412, 20.976], [3.555, 10.412, 22.562], [0.057, 3.911, 24.15], [7.058, 2.438, 22.758], [1.804, 2.761, 24.574], [5.324, 6.027, 20.74], [8.362, 2.355, 19.46], [9.698, 9.227, 19.159], [0.008, 1.563, 19.032], [8.808, 8.012, 24.576], [3.382, 0.966, 18.843], [5.306, 10.453, 24.519], [3.621, 10.119, 20.304], [0.058, 7.693, 22.758], [1.657, 2.715, 17.188], [7.334, 0.688, 18.696], [8.805, 10.454, 24.523], [0.199, 0.005, 20.411], [8.808, 1.325, 23.048], [3.557, 9.161, 24.147], [6.794, 10.146, 20.487], [1.806, 8.015, 24.577], [5.329, 0.912, 20.876], [7.297, 5.986, 18.694], [7.059, 10.411, 22.563], [3.556, 7.687, 22.761], [8.715, 0.869, 20.933], [5.574, 7.069, 16.85], [7.168, 8.658, 18.977], [8.306, 9.85, 17.352], [0.056, 2.445, 22.756], [2.118, 2.424, 19.137], [8.666, 3.099, 17.635], [7.058, 7.688, 22.759], [8.804, 5.203, 24.52], [8.826, 7.322, 18.825], [8.813, 6.534, 20.873], [3.527, 6.466, 18.8], [5.307, 2.761, 24.573], [3.553, 5.16, 22.567], [0.125, 5.293, 20.475], [10.487, 6.203, 18.692], [7.054, 5.162, 22.565], [3.556, 2.438, 22.759], [5.305, 5.202, 24.523], [3.555, 3.909, 24.15], [8.808, 2.762, 24.576], [1.804, 1.327, 23.045], [3.304, 3.633, 14.247], [5.307, 8.012, 24.573], [7.057, 3.909, 24.148], [1.806, 5.204, 24.529], [3.68, 3.76, 18.998], [5.677, 8.398, 15.147], [5.669, 3.489, 15.427], [0.345, 7.331, 12.79], [1.775, 9.278, 20.141], [3.649, 4.978, 16.667], [1.707, 8.249, 17.815], [6.825, 9.937, 16.12], [5.12, 1.169, 17.031], [1.543, 1.752, 13.965], [9.909, 8.871, 14.012], [3.228, 7.487, 15.16], [1.343, 9.43, 15.042], [9.684, 0.365, 16.327], [7.998, 4.809, 15.841], [5.267, 8.836, 20.685], [3.171, 6.307, 12.852]]}, "structure_after_r2SCAN": {"cell_angstrom": [10.5, 10.5, 30.0], "elements": "Si O Si Si Si O O O O Si O O Si O O O O O Si O O Si O O Si Si O Si O Si O O O O Si O O Si O Si O O O Si Si O Si Si Si O Si O O O Si O O O O O O O O Si O O O O O Si O O O Hf Hf Hf Hf Hf Hf O Hf O Hf O O O O O Hf Hf O O O O Hf O O O Hf O O O O O Hf O O O O Hf Hf Hf Hf O O O O O O O O Hf O Hf O O O Hf O O O O Hf O O O O Hf O Hf O O Hf O O Tb O O O Ba Ba O Ba Ba Tb O O O Ba O Ba", "tags": "11110110001110111110001100100110001001000111100100111100011001000011011112122121111121212221122221111212121121221211221111211221112211222222122211111111111111111", "positions_angstrom": [[7.001, 7.665, 12.268], [5.475, 7.748, 12.731], [6.231, 4.953, 11.705], [2.371, 7.448, 9.668], [8.864, 7.868, 6.582], [10.14, 2.299, 12.099], [1.655, 6.358, 10.631], [5.533, 2.681, 6.919], [7.373, 4.471, 6.279], [2.384, 2.802, 9.135], [2.146, 0.623, 11.837], [9.214, 3.939, 10.36], [4.905, 3.438, 13.906], [10.433, 10.126, 8.81], [3.111, 8.961, 12.949], [8.932, 1.084, 10.118], [7.426, 8.244, 10.75], [3.435, 1.855, 9.87], [8.241, 7.344, 9.662], [9.747, 3.645, 5.63], [7.304, 3.575, 8.724], [9.928, 2.061, 6.011], [5.363, 4.81, 13.087], [9.858, 10.263, 12.492], [4.35, 5.27, 9.039], [6.373, 3.944, 7.43], [4.466, 10.166, 10.862], [0.784, 9.171, 7.798], [3.167, 4.187, 8.92], [0.236, 6.458, 11.482], [9.698, 6.995, 10.34], [6.188, 0.344, 5.901], [8.029, 0.079, 7.746], [1.421, 7.861, 8.484], [0.014, 3.542, 11.149], [2.064, 2.247, 7.672], [4.922, 0.519, 8.253], [6.493, 2.07, 11.836], [10.311, 8.581, 6.661], [8.949, 4.845, 6.412], [3.718, 6.763, 9.119], [2.477, 8.749, 10.547], [7.833, 8.185, 13.557], [8.434, 4.578, 9.183], [4.7, 0.869, 9.82], [1.906, 10.106, 7.115], [2.13, 1.106, 6.538], [9.195, 0.982, 11.74], [5.07, 1.144, 6.753], [5.334, 5.141, 7.771], [2.944, 9.048, 14.575], [5.317, 2.153, 12.967], [6.008, 1.61, 10.381], [7.562, 5.879, 9.544], [7.746, 10.481, 6.14], [3.649, 1.097, 5.955], [9.071, 6.394, 5.907], [5.116, 5.129, 10.514], [7.03, 3.577, 11.61], [9.815, 1.931, 7.64], [0.899, 1.515, 5.54], [4.107, 10.036, 15.113], [9.45, 4.824, 7.969], [9.256, 0.728, 8.578], [8.181, 7.773, 8.067], [7.981, 8.925, 5.7], [0.304, 4.884, 12.01], [7.709, 1.186, 12.388], [8.751, 1.072, 5.423], [3.019, 9.86, 11.588], [7.34, 6.058, 12.088], [1.143, 3.098, 10.099], [9.265, 4.0, 20.203], [7.277, 9.173, 23.839], [5.521, 7.543, 18.544], [9.027, 6.589, 22.74], [5.524, 1.337, 22.737], [3.592, 5.215, 20.058], [5.525, 6.586, 22.741], [6.851, 3.336, 19.524], [7.389, 5.078, 20.139], [10.063, 3.41, 14.991], [10.343, 2.354, 16.521], [9.161, 8.049, 16.525], [2.023, 10.468, 24.208], [1.77, 3.989, 20.044], [0.28, 5.18, 22.261], [4.38, 9.108, 18.196], [0.276, 9.176, 23.84], [2.025, 6.587, 22.744], [0.272, 10.429, 22.256], [2.037, 1.247, 20.628], [2.013, 6.425, 20.666], [3.773, 10.424, 22.253], [0.276, 3.923, 23.842], [7.276, 2.45, 22.45], [2.023, 2.774, 24.265], [5.55, 6.051, 20.424], [8.557, 2.396, 19.212], [9.922, 9.256, 18.846], [0.182, 1.591, 18.731], [9.027, 8.024, 24.267], [3.485, 0.935, 18.508], [5.525, 10.466, 24.21], [3.826, 10.125, 20.005], [0.276, 7.706, 22.449], [1.781, 2.837, 16.905], [7.528, 0.729, 18.434], [9.023, 10.466, 24.214], [0.402, 0.036, 20.115], [9.027, 1.338, 22.739], [3.776, 9.173, 23.838], [6.994, 10.156, 20.201], [2.025, 8.027, 24.268], [5.531, 0.925, 20.548], [7.541, 6.014, 18.376], [7.277, 10.423, 22.254], [3.775, 7.699, 22.452], [8.926, 0.877, 20.642], [5.782, 7.033, 16.592], [7.39, 8.675, 18.684], [8.475, 9.928, 17.096], [0.275, 2.457, 22.447], [2.284, 2.441, 18.827], [8.793, 3.184, 17.404], [7.276, 7.7, 22.45], [9.022, 5.215, 24.211], [9.057, 7.364, 18.493], [9.044, 6.588, 20.546], [3.741, 6.474, 18.537], [5.526, 2.774, 24.264], [3.772, 5.172, 22.258], [0.339, 5.334, 20.166], [10.693, 6.213, 18.357], [7.273, 5.174, 22.256], [3.774, 2.45, 22.45], [5.523, 5.215, 24.214], [3.774, 3.922, 23.841], [9.027, 2.774, 24.267], [2.023, 1.339, 22.736], [3.329, 3.639, 14.076], [5.526, 8.025, 24.264], [7.276, 3.921, 23.839], [2.025, 5.216, 24.22], [3.878, 3.739, 18.716], [5.781, 8.449, 14.958], [5.674, 3.476, 15.322], [0.321, 7.328, 12.811], [1.98, 9.296, 19.906], [3.659, 4.992, 16.437], [1.922, 8.268, 17.582], [6.99, 9.992, 15.888], [5.314, 1.242, 16.834], [1.608, 1.688, 13.885], [9.914, 8.88, 14.102], [3.314, 7.536, 15.087], [1.446, 9.465, 14.982], [9.783, 0.478, 16.012], [7.989, 4.913, 15.662], [5.479, 8.839, 20.407], [3.2, 6.27, 12.813]]}, "notes_on_the_results": {"known_limit": "Where our DFT code holds a lanthanide's 4f shell in the core, it uses pslibrary's PAW files with an added f projector. That projector was set by agreement with VASP, so a repeat in VASP isn't wholly independent. "}, "run_times": ["melt and quench of 2 cells with the learned potential PET-MAD, 64 runs (161 atoms): 2,252 to 5,806 s each on 4 vCPUs (AMD EPYC, Intel Xeon).", "r²SCAN relaxation in our DFT code, 127 runs (161 atoms): 147 to 1,047 s each on 16 vCPUs (AMD EPYC, Intel Xeon).", "HSE06 single point in our DFT code, 4 runs (161 atoms): 501 to 868 s each on 16 vCPUs (AMD EPYC, Intel Xeon)."]}